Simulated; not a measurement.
{"formula": "FeScO3", "space_group": "P6_3cm", "property": "magnetic ground state among collinear orders", "method": {"name": "r²SCAN+U (U = 2.5 eV on Fe)", "program": "dft", "known_error": "On oxides and halides with a U in our tests, it told rightly whether a magnet has a net moment or is an antiferromagnet in 158 of 184, missed measured ordered moments by 0.3 μB on average, and gave an order to 10 of 11 that really have none. Its competing phases and elements may have used any of our builds. Put on one zero, their energies agreed within 0.13 meV per atom in nine of ten, but about one magnetic run in fifty ended in another state."}, "notes": ["The moments are spins alone, and a site's is that within a sphere whose radius is about 0.4 of its atom's shortest bond.", "A label such as O1 counts that element's sites, in the structure's order.", "In our tests on oxides, the gap in r²SCAN with a U missed measured ones by 0.5 eV on average, and was about as often too wide as too narrow."], "caution": "Some of these results are doubtful; see the notes after them.", "values": {"magnetic_order": "antiferromagnetic", "kind_of_order_is_decided_in_this_method": true, "net_moment_μB_per_formula_unit": 0.0, "site_moments_μB": {"Fe": [3.84, -3.84], "O1": [0.08, -0.08], "O2": [0.08, -0.08], "O3": [0.1, -0.1], "O4": [0.12, -0.12]}, "list_of_orders": [{"order": "spins opposed in 2/3 of the Fe–Fe pairs at 3.35 Å, none at 5.80 Å and 5/9 at 6.08 Å", "energy_meV_per_magnetic_atom": -166}, {"order": "spins opposed in 2/3 of the Fe–Fe pairs at 3.35 Å, none at 5.80 Å and 4/9 at 6.08 Å", "energy_meV_per_magnetic_atom": -165}, {"order": "spins opposed in 2/3 of the Fe–Fe pairs at 3.35 Å, 2/3 at 5.80 Å and 2/3 at 6.08 Å", "energy_meV_per_magnetic_atom": -165}, {"order": "the ground state's order (spins opposed in 2/3 of the Fe–Fe pairs at 3.35 Å, 2/3 at 5.80 Å and 1/3 at 6.08 Å)", "energy_meV_per_magnetic_atom": -165}, {"order": "parallel spins", "energy_meV_per_magnetic_atom": 0}]}, "structure": {"cell": {"a": 5.763, "c": 11.605}, "sites": [["Fe", "6c", 0.3338, 0, 0], ["Sc", "2a", 0, 0, 0.2264], ["Sc", "4b", "1/3", "2/3", 0.2657], ["O", "2a", 0, 0, 0.027], ["O", "4b", "1/3", "2/3", 0.4785], ["O", "6c", 0.306, 0, 0.8307], ["O", "6c", 0.3617, 0, 0.1668]], "relaxed_in": "r²SCAN+U (U = 2.5 eV on Fe)", "starting_structure": "a calculated one from the Materials Project"}, "ground_state": {"method": "r²SCAN+U", "program": "dft", "energy_above_hull_meV_per_atom": 23}, "notes_on_the_results": {"notes": ["By their coarse meshes of k-points, the list's energies can be several meV off.", "Spins are opposed in 2/3 of the Fe–Fe pairs at 3.33 Å. The spins form alternating (102) layers, 1.3 Å apart.", "This is the lowest state found from 15 collinear starts. The list's distances and energies, per Fe, are from rougher runs with fewer k-points, on the structure relaxed from parallel spins. With the two compared states relaxed and with the full k-points, this state lies 179 meV per Fe below parallel spins. The order that is lowest in the list ends 1.9 meV per Fe above this one. In rougher runs, whose k-points may differ, another magnetic order lies only 0.3 meV per Fe below the one that is given, and has a gap in r²SCAN+U that is about 0.4 eV narrower. The list leaves out further states, from −118 up.", "By our own fit to the orders' energies, the Fe–Fe pairs at 3.35 Å favour opposed spins, yet this order has 1/3 of them parallel. So a non-collinear order, which this search leaves out, may be lower.", "In its magnetic order, a distortion shifts atoms by up to 0.02 Å, which is averaged out in the structure that is given. Before that averaging, Fe has 5 O at 1.92 to 1.97 Å."]}}